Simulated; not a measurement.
{"formula": "LiBa2AuSb2", "space_group": "P-6m2", "property": "band gap", "method": {"name": "HSE06, without phonons or spin–orbit coupling, but for the values that name the coupling", "program": "dft", "known_error": "In our tests on 27 semiconductors to which it gave under 1 eV, HSE06 missed the measured gap by 0.2 eV on average."}, "notes": ["The change that spin–orbit coupling makes to the gap is from HSE06 made self-consistent with it.", "In our tests on 16 gaps under 4 eV, HSE06 with the coupling was 0.2 eV narrower than measured on average, and it can be 1 eV narrower in an ionic crystal."], "caution": "Some of these results are doubtful; see the notes after them.", "values": {"band_gap_eV": 0.12, "gap_type": "direct", "valence_top_at": "Γ", "conduction_bottom_at": "Γ", "least_direct_gap_eV": 0.12, "band_gap_with_spin_orbit_eV": 0.0}, "structure": {"cell": {"a": 4.817, "c": 9.245}, "sites": [["Li", "1a", 0, 0, 0], ["Ba", "2h", "1/3", "2/3", 0.2513], ["Au", "1f", "2/3", "1/3", 0.5], ["Sb", "1b", 0, 0, 0.5], ["Sb", "1e", "2/3", "1/3", 0]], "relaxed_in": "r²SCAN+rVV10", "starting_structure": "a calculated one from the Open Quantum Materials Database"}, "ground_state": {"method": "r²SCAN+rVV10", "program": "dft", "energy_above_hull_meV_per_atom": 5, "band_gap_eV": 0.0, "band_gap_with_spin_orbit_eV": 0.0, "magnetic_order": "none"}, "notes_on_the_results": {"notes": ["With the coupling, any gap is under 0.05 eV."]}, "run_times": {"this_property": ["HSE06 single point with band energies, 3 runs (6 atoms, 108 k-points, bands at 3 k-points): 23 to 57 s each on 16 vCPUs (Intel Xeon), summing to 1.9 min.", "HSE06+SOC single point with band energies, 2 runs (6 atoms, 108 k-points): 3.4 min (bands at 3 k-points) and 3.6 min (bands at 1 k-point) on 16 vCPUs.", "Together these used 2.4 vCPU-hours."]}}